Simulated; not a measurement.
{"formula": "CaIn2SnTe4", "space_group": "P2/m", "property": "electric field gradients and quadrupole couplings", "method": {"name": "r²SCAN+rVV10", "program": "dft", "known_error": "In our tests on 74 crystals, 83 quadrupole couplings of various elements lay typically 10% from the measured ones, and within 25% four times in five, though small ones can be far off."}, "notes": ["The gradients are for atoms at rest. Vzz is the tensor's principal value of largest size. A coupling is the size of eQVzz/h, for the isotope's tabulated quadrupole moment Q (Stone, IAEA, INDC(NDS)-0833, 2021). A site's number counts its element's sites in the structure's order.", "Spin–orbit coupling is left out, which can move the gradients at and beside In, Sn and Te. In our tests it moved some heavy elements' by next to nothing, and Bi's in Bi₂Se₃ by over half."], "caution": "Some of these results are doubtful; see the notes after them.", "values": {"sites": {"Ca": {"Vzz_1e21_V_per_m2": -0.33, "asymmetry": 0.02, "isotope": "43Ca", "quadrupole_coupling_size_MHz": 0.329, "highest_NQR_line_MHz": 0.07}, "In1": {"Vzz_1e21_V_per_m2": -1.04, "asymmetry": 0.82, "Vzz_axis": "at 42° to its shortest bond (to Te)", "isotope": "115In", "quadrupole_coupling_size_MHz": 19.4, "highest_NQR_line_MHz": 3.06}, "In2": {"Vzz_1e21_V_per_m2": 0.25, "asymmetry": 0.89, "Vzz_axis": "at 50° to its shortest bond (to Te)", "isotope": "115In", "quadrupole_coupling_size_MHz": 4.59, "highest_NQR_line_MHz": 0.712}, "Sn": {"Vzz_1e21_V_per_m2": -2.32, "asymmetry": 0.86}, "Te1": {"Vzz_1e21_V_per_m2": -15.8, "asymmetry": 0.1}, "Te2": {"Vzz_1e21_V_per_m2": 15.5, "asymmetry": 0.43}}}, "structure": {"cell": {"a": 7.673, "b": 4.404, "c": 7.761, "beta": 109}, "sites": [["Ca", "1a", 0, 0, 0], ["In", "1f", 0, 0.5, 0.5], ["In", "1g", 0.5, 0, 0.5], ["Sn", "1e", 0.5, 0.5, 0], ["Te", "2m", 0.2475, 0, 0.7469], ["Te", "2n", 0.2491, 0.5, 0.252]], "relaxed_in": "r²SCAN+rVV10", "starting_structure": "a calculated one from the Alexandria database"}, "ground_state": {"method": "r²SCAN+rVV10", "program": "dft", "energy_above_hull_meV_per_atom": 96, "magnetic_order": "none"}, "notes_on_the_results": {"notes": ["At In1, a coarser mesh of k-points changes the gradient by 6%.", "At In2, a coarser mesh of k-points changes the gradient by 5%.", "By Löwdin's projections, In1's p orbital along the axis of Vzz holds 0.52 electrons, and the two across it 0.52 each on average; In2's p orbital along the axis of Vzz holds 0.49 electrons, and the two across it 0.48 each on average. These counts move charge from anions to cations, so they compare only between sites with like neighbours, and to about 0.03 electron. In our tests an imbalance of under 0.2 electron followed the gradient poorly.", "At Ca, Sn, Te1 and Te2, a coarser mesh of k-points may change the gradient by up to a quarter, or by 0.04 × 10²¹ V/m² where it is small.", "Where the asymmetry is near 1, Vzz's sign and axis say little."]}, "run_times": {"this_property": ["r²SCAN+rVV10 single point with electric field gradients, 2 runs (8 atoms): 18 s (770 k-points) and 39 s (1,620 k-points) on 16 vCPUs (AMD EPYC).", "r²SCAN+rVV10 single point (8 atoms, 384 k-points): 15 s on 16 vCPUs (AMD EPYC).", "Together these used 19 vCPU-minutes."]}}